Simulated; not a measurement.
{"formula": "Bi2O2Se", "space_group": "I4/mmm", "property": "the electronic permittivity and Born charges in a chosen functional, on the same structure", "method": {"name": "the electrons' response, starting from the crystal as relaxed in r²SCAN", "program": "our DFT code", "settings": {"functional": "hse06"}, "run_in": "HSE06", "as_run": ["Our DFT code calculated the response to a field by perturbation theory in HSE06, on the structure from r²SCAN."], "by_quantity": ["birefringence: HSE06, on the structure from r²SCAN, of the electrons alone, at long wavelengths; in size", "electronic permittivity: HSE06, on the structure from r²SCAN", "refractive index: HSE06, on the structure from r²SCAN, of the electrons alone, at long wavelengths"], "in_general": "Perturbation theory in the chosen functional, with no U, gives the electrons' response to a uniform field, with local fields and exchange and correlation. The structure and magnetic order stay the ground state's, so a difference between functionals is the electrons' alone. Against about 20 crystals' measurements, the mean permittivity in PBEsol was typically 10% high, in r²SCAN 4% high and in HSE06 2% off, more at narrow gaps. Our DFT code, or in a repeat VASP, gives the permittivity and the Born charges, and our own scripts impose the crystal's symmetry and the charges' sum rule, and take square roots for the indices."}, "notes": ["Our DFT code calculated the response to a field by perturbation theory in HSE06, on the structure from r²SCAN."], "structure": {"cell": {"a": 3.893, "c": 12.287}, "sites": [["Bi", "4e", 0, 0, 0.3524], ["O", "4d", 0, 0.5, 0.25], ["Se", "2a", 0, 0, 0]], "relaxed_in": "r²SCAN", "starting_structure": "a calculated one from the Materials Project"}, "values": {"electronic_permittivity_in_HSE06": 10.4, "refractive_index_in_HSE06": 3.225, "birefringence_in_HSE06": 0.388}, "notes_on_the_results": {"notes": ["Electronic permittivity ε∞, with the ions held: 11.22 in the plane of a and b and 8.77 along c, with a mean of 10.40. Well below the gap and above the vibrations, the mean gives a refractive index of 3.225, and the birefringence is 0.388, with the lower index for a field along c.", "Born charges in e, as means over directions: Bi +5.91, O −3.98, Se −3.85 (principal values −4.23, −4.23 and −3.09)."]}, "run_times": {"this_calculation": ["Our DFT code, HSE06 single point (5 atoms, 75 k-points): 10 s on 16 vCPUs (Intel Xeon).", "Our DFT code, HSE06 DFPT permittivity and Born charges with their ground state (5 atoms, 75 k-points, 1,008-point k-mesh for the field's response in a reduced basis, 2,816-point k-mesh for the sum of the electric susceptibility, 3×3×3 k-mesh for the exact exchange in that response): 5.6 min on 32 vCPUs (Intel Xeon).", "Together these used 3.0 vCPU-hours."]}}